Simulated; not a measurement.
{"formula": "ZrTi2Co", "space_group": "Pnma", "property": "orbital make-up of the electronic states", "method": {"name": "r²SCAN, with Löwdin's projections of the states", "program": "our DFT code", "known_error": "In our tests on 61 crystals, our DFT code and VASP agreed within 0.05 eV on a centre and 1 point on a share nine times in ten, but another choice of orbitals often changes a share by 10 to 60% of itself, and typically moves a centre by 0.1 eV, or by 0.3 for an early metal's d and 0.7 for a metal's p."}, "notes": ["Our DFT code projects the states on free atoms' orbitals, made orthogonal by Löwdin's method, and our own script averages over energy, so counts and shares are approximate.", "A shell's centre is the mean energy of the middle 80% of its filled states, over all its element's atoms, and its marks are the means around their 10% and 90% points. Its count includes its share of the bonds, so a formally empty shell has one too.", "Energies are from the Fermi level, and states are counted down to −12 eV, or −17 for Zr 4d and Ti 3d. A shell may have gaps between its marks, so its centre is a mean and needn't be a level. Weight in a distant band can pull a mark far out, and the centre too.", "Densities of states are of both spins, and are converged to about 5%, except beside narrow peaks and in dips. Those at the Fermi level are averaged over about 0.1 eV, so beside a steep edge they take in its tail.", "The rest of the states lies in shells that aren't named, such as most elements' outer s, or in no orbital, as between the atoms. Most metals' empty p shells aren't projected on, so their neighbours' counts and shares take in part of that weight.", "The remaining notes are on the crystal's structure and ground state.", "r²SCAN puts the magnetic metals Cr, Fe and Co too low in energy beside many of their compounds, so one that has been made can seem unstable, most of all where that element is among its competing phases."], "caution": "The crystal's structure or ground state is in some doubt; see the notes after the results.", "values": {"filled_shells": {"Zr 4d": {"electrons_per_atom": 3.2, "centre_eV": -1.64, "lower_mark_eV": -3.2, "upper_mark_eV": -0.3}, "Ti 3d": {"electrons_per_atom": 2.9, "centre_eV": -1.58, "lower_mark_eV": -3.0, "upper_mark_eV": -0.3}, "Co 3d": {"electrons_per_atom": 7.9, "centre_eV": -2.03, "lower_mark_eV": -2.9, "upper_mark_eV": -0.9}}, "states_at_the_fermi_level_per_eV_per_atom": 0.98, "mean_states_per_eV_per_atom_in_ranges_from_the_fermi_level": {"−1.5 to 0 eV": 1.12, "−0.3 to 0 eV": 1.09, "0 to 0.3 eV": 0.79, "0 to 1.5 eV": 1.17}, "shares_at_the_fermi_level_percent": {"Ti 3d": 46, "Zr 4d": 25, "Co 3d": 12, "the rest": 16}, "states_at_the_fermi_level_per_eV_per_atom_of_its_element": {"Zr 4d": 1.0, "Ti 3d": 0.91, "Co 3d": 0.47}}, "structure": {"cell": {"a": 7.761, "b": 6.383, "c": 5.435}, "sites": [["Zr", "4c", 0.0274, 0.25, 0.0916], ["Ti", "8d", 0.1755, 0.0406, 0.6053], ["Co", "4c", 0.4046, 0.25, 0.8542]], "relaxed_in": "r²SCAN", "starting_structure": "a calculated one from the Alexandria database"}, "ground_state": {"method": "r²SCAN", "program": "our DFT code", "energy_above_hull_meV_per_atom": 84, "magnetic_order": "none"}, "notes_on_the_results": {"notes": ["Within 1.5 eV of the Fermi level the density of states, per eV and atom and averaged over about 0.1 eV, is highest (1.64) at −0.90 eV. It stays above half of that from −1.23 to +0.13 eV. Within 1.5 eV of the Fermi level it is lowest (0.59) at −1.35 eV.", "The remaining notes are on the crystal's structure and ground state.", "Another structure of this formula, one from OQMD in space group Cmcm, lies 38 meV per atom below the crystal."]}, "run_times": {"this_property": ["Our DFT code, r²SCAN single point with density of states (16 atoms, 210 k-points, 1,188-point k-mesh for the density of states): 99 s on 16 vCPUs (Intel Xeon)."]}}